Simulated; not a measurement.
{"formula": "MnOsSb2O6", "space_group": "P2_1/c", "property": "effective masses", "method": {"name": "r²SCAN+U without spin–orbit coupling or phonons, as the bare bands' conductivity masses, averaged over each edge's carriers at 300 K", "program": "The DFT code and BoltzTraP2 26.3.1", "known_error": "We have no test on magnets, whose masses depend strongly on the functional and the U."}, "notes": ["A carrier's mass is the harmonic mean over directions.", "The distance to the next band is the least at one k-point, among the states within 0.1 eV of the edge.", "A density-of-states mass is that of one band with both spins which would hold as many carriers.", "Spin–orbit coupling on its heavy atoms can change the masses markedly.", "The moments are held in their order, which a real crystal may have lost at 300 K. Another order, even of nearly the same energy, can halve or double a heavy mass.", "These masses can depend strongly on the U, and with the same U two codes differed by a quarter in one of our tests. Real carriers in such a crystal may hop as small polarons, which are left out.", "Coordinates of k are in the reciprocal axes of the conventional cell.", "The remaining notes are on the crystal's structure and ground state.", "The magnetic orders were compared without spin–orbit coupling, which is strong on Os, and can change which is lowest.", "r²SCAN+U can choose the wrong magnetic order, or give one to a crystal that really has none."], "caution": "Some of these results are doubtful; see the notes after them.", "values": {"electron_mass_mₑ": 2.3, "electron_masses_by_direction_mₑ": {"along b": 1.6, "normal to the bc plane": 2.2, "along c": 4.4}, "electron_density_of_states_mass_mₑ": 3.0, "effective_density_of_conduction_states_at_300_K_per_cm3": 1.3e+20, "conduction_bottom_at": "zone-boundary point k = (0.5, 0.5, −0.5)", "distance_to_the_next_conduction_band_of_its_spin_eV": 0.0, "distance_to_the_conduction_bottom_of_the_other_spin_eV": 1.39, "hole_mass_mₑ": 1.7, "hole_masses_by_direction_mₑ": {"at 22° from the normal to the bc plane": 1.1, "at 3° from [10−1]": 1.9, "along b": 3.5}, "hole_density_of_states_mass_mₑ": 1.9, "effective_density_of_valence_states_at_300_K_per_cm3": 6.6e+19, "valence_top_at": "near k = (0.16, 0, 0.15)", "distance_to_the_next_valence_band_of_its_spin_eV": 0.0, "distance_to_the_valence_top_of_the_other_spin_eV": 0.41}, "structure": {"cell": {"a": 5.367, "b": 6.067, "c": 9.377, "beta": 125.26}, "sites": [["Mn", "2a", 0, 0, 0], ["Os", "2d", 0.5, 0, 0.5], ["Sb", "4e", 0.2611, 0.028, 0.7418], ["O", "4e", 0.106, 0.045, 0.2577], ["O", "4e", 0.1982, 0.6609, 0.0382], ["O", "4e", 0.4262, 0.2061, 0.0617]], "relaxed_in": "r²SCAN+U (U = 1.7 eV on Mn)", "starting_structure": "a calculated one from the Open Quantum Materials Database"}, "ground_state": {"method": "r²SCAN+U", "program": "dft", "energy_above_hull_meV_per_atom": 277, "magnetic_order": "ferrimagnetic"}, "notes_on_the_results": {"notes": ["Two bands of one spin meet at the conduction bottom, to within 5 meV.", "The gap of these bands, 0.41 eV, is well under HSE06's, 1.39, but HSE06 can overstate the gaps of such compounds, so either may be the nearer.", "The real crystal may be a metal, without these band edges.", "The remaining notes are on the crystal's structure and ground state.", "The crystal has moments on Os, which has no U, and in our tests on such compounds the gap in r²SCAN+U was typically a third of HSE06's."]}, "run_times": {"this_property": ["r²SCAN+U single point with band energies, 7 runs (20 atoms, 144 k-points, spin-polarised): from 9 s (bands at 1 k-point) to 1.8 min (bands at 320 k-points) on 16 vCPUs, summing to 7.6 min.", "BoltzTraP2, band interpolation and Boltzmann transport (20 atoms, 8 bands, 734 irreducible k-points): 26 s on 4 vCPUs (Intel Xeon).", "Together these used 2.1 vCPU-hours."]}}